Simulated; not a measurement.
{"formula": "Sc2InAl2", "space_group": "P4/mbm", "property": "relaxed structure and formation energy", "method": {"name": "r²SCAN", "program": "dft", "known_error": "On alloys and other crystals with few anions or none in our tests, it missed measured formation enthalpies by 0.05 eV per atom and volumes by 1.5% on average. Its competing phases and elements may have used any of our builds. Put on one zero, their energies agreed within 0.13 meV per atom in nine of ten, but about one magnetic run in fifty ended in another state."}, "notes": ["DFT took every step of the relaxation. No distortion of lower symmetry was looked for, except any that an order of spins or orbitals brings, so the crystal may be unstable against one.", "The hull is built from a list of measured and predicted phases of these elements, in the same method. Most of those were relaxed by a learned potential and then loosely by DFT, which in a few left the potential's cell as it was.", "In our tests the cohesive energies of 22 transition metals missed by 0.4 eV per atom on average, and a compound carries its elements' errors in proportion.", "The states at the Fermi level are averaged over about 0.1 eV.", "The formation energy is relative to hcp Sc (ferromagnetic in r²SCAN, unlike the real metal; the moments lower that metal by about 40 meV per Sc atom), tetragonal In and fcc Al."], "caution": "Some of these results are doubtful; see the notes after them.", "values": {"formation_energy_eV_per_atom": -0.43, "energy_above_hull_meV_per_atom": 110, "cohesive_energy_eV_per_atom": 3.96, "band_gap_eV": 0.0, "states_at_fermi_level_per_eV_per_atom": 0.31, "unenhanced_sommerfeld_coefficient_mJ_per_K2_per_mol_of_atoms": 0.73, "density_g_per_cm3": 4.25, "volume_Å3_per_atom": 20.22, "magnetic_order": "none", "dimensions_of_bonding": 3, "is_polar": false, "nearest_neighbours_Å": {"Al–Al": 2.55, "Sc–Al": 2.8, "In–Al": 3.04}, "neighbours": {"Sc": "6 Al (2 at 2.80 and 4 at 2.88 Å), 4 In at 3.30 Å and 2 Sc at 3.49 Å", "In": "4 Al at 3.04 Å, 8 Sc at 3.30 Å and 2 In at 3.49 Å", "Al": "1 Al at 2.55 Å, 6 Sc (2 at 2.80 and 4 at 2.88 Å) and 2 In at 3.04 Å"}, "lowest_mixture_of_other_formulas": [{"formula": "ScAl2", "space_group": "Fd-3m", "share_of_atoms": 0.6, "formation_energy_eV_per_atom": -0.53, "structure_is_from": "the Materials Project"}, {"formula": "ScIn", "space_group": "P4/mmm", "share_of_atoms": 0.4, "formation_energy_eV_per_atom": -0.556, "structure_is_from": "the Materials Project"}], "energy_above_that_mixture_meV_per_atom": 110, "lower_form_from_a_second_start": {"space_group": "P4/mbm", "cell": {"a": 6.946, "c": 4.273}, "sites": [["Sc", "4g", 0.1668, 0.6668, 0], ["In", "2b", 0, 0, 0.5], ["Al", "4h", 0.3707, 0.8707, 0.5]]}}, "structure": {"cell": {"a": 7.61, "c": 3.491}, "sites": [["Sc", "4g", 0.1774, 0.6774, 0], ["In", "2b", 0, 0, 0.5], ["Al", "4h", 0.3813, 0.8813, 0.5]], "relaxed_in": "r²SCAN", "before_relaxation": {"source": "a calculated one from the Alexandria database", "space_group": "P4/mbm", "cell": {"a": 7.69, "c": 3.446}, "sites": [["Sc", "4g", 0.1779, 0.6779, 0], ["In", "2b", 0, 0, 0.5], ["Al", "4h", 0.3815, 0.8815, 0.5]]}}, "notes_on_the_results": {"notes": ["Started from a learned potential's guess instead, DFT relaxes the crystal into another form, with space group P4/mbm and 20.62 Å³ per atom, which is 23 meV per atom lower.", "Neighbours in that form: Sc has 6 Al (2 at 2.93 and 4 at 2.98 Å), 5 Sc (1 at 3.28 and 4 at 3.66 Å) and 4 In at 3.36 Å. In has 4 Al at 2.73 Å and 8 Sc at 3.36 Å [cuboctahedron]. Al has 1 Al at 2.54 Å, 2 In at 2.73 Å and 6 Sc (2 at 2.93 and 4 at 2.98 Å).", "The other values and the later notes are of the crystal, and not of that form.", "Another structure of this formula, one from Alexandria in space group Cmmm, lies 95 meV per atom below the crystal. That structure has a formation energy of −0.525 eV per atom and 19.9 Å³ per atom, and is listed with 5 atoms in its primitive cell. On its own mesh of k-points, that structure's gap is zero in r²SCAN.", "No lower state came from starting with parallel spins."]}, "run_times": {"relaxation_and_ground_state": ["The learned potential PET-MAD, first guess at the structure, which DFT may not use (10 atoms): 12 s on 4 vCPUs (AMD EPYC).", "r²SCAN single point, 15 runs: from 11 s (10 atoms, 160 k-points, light settings) to 41 s (10 atoms, 144 k-points, spin-polarised, light settings) on 4 vCPUs (Intel Xeon), summing to 5.1 min.", "r²SCAN single point (20 atoms, 72 k-points, spin-polarised, light settings): 13 s on 16 vCPUs (Intel Xeon).", "r²SCAN relaxation, 2 runs (10 atoms): 16 s (72 k-points, 5 steps) and 21 s (180 k-points, 4 steps) on 4 vCPUs (Intel Xeon).", "r²SCAN relaxation, 2 runs (10 atoms, 4 steps): 7 s (192 k-points) and 12 s (400 k-points) on 16 vCPUs (Intel Xeon).", "r²SCAN single point with band energies (10 atoms, 275 k-points, bands at 125 k-points): 6 s on 16 vCPUs (Intel Xeon).", "Together these used 34 vCPU-minutes."]}}